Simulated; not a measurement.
{"formula": "Ca2AlMoO5", "space_group": "Cc", "property": "altermagnetism and spin splitting", "method": {"name": "r²SCAN+U (U = 2.7 eV on Mo)", "program": "dft", "known_error": "Its classing of a given order agreed with a second analysis for all 137 antiferromagnets in our tests, and r²SCAN overstated the largest splitting by 40% in the one metal that we set against photoemission (Yang et al., arXiv:2405.12575)."}, "notes": ["These values belong to the calculated collinear order, which may well not be the real one, and another order would have others.", "The remaining notes are on the crystal's structure and ground state.", "The gap in r²SCAN+U may be too narrow, but a U on Mo or W can also open a gap in a crystal that is really a metal.", "r²SCAN+U can choose the wrong magnetic order, or give one to a crystal that really has none."], "values": {"is_altermagnet": true, "largest_spin_moment_within_a_sphere_μB": 1.62, "wave_type": "d", "mean_splitting_in_the_top_1_eV_of_filled_states_eV": 0.021, "mean_splitting_in_the_bottom_1_eV_of_empty_states_eV": 0.017, "largest_splitting_in_those_filled_states_eV": 0.112, "is_clearly_below_other_sorts_of_order": false, "best_other_order_less_best_altermagnet_meV_per_magnetic_atom": 0.3}, "structure": {"cell": {"a": 15.267, "b": 5.768, "c": 5.623, "beta": 110.55}, "sites": [["Ca", "4a", 0, 0.2185, 0], ["Ca", "4a", 0.2289, 0.2735, 0.1368], ["Al", "4a", 0.361, 0.1756, 0.7741], ["Mo", "4a", 0.1134, 0.2518, 0.5696], ["O", "4a", 0.0904, 0.4465, 0.8533], ["O", "4a", 0.1356, 0.0514, 0.2872], ["O", "4a", 0.2621, 0.3399, 0.7515], ["O", "4a", 0.3588, 0.0733, 0.4658], ["O", "4a", 0.465, 0.3337, 0.8897]], "relaxed_in": "r²SCAN+U (U = 2.7 eV on Mo)", "starting_structure": "a calculated one from the Materials Project"}, "ground_state": {"method": "r²SCAN+U", "program": "dft", "energy_above_hull_meV_per_atom": 26, "magnetic_order": "antiferromagnetic"}, "notes_on_the_results": {"notes": ["In the calculated order, spins are opposed in all of the Mo–Mo pairs at 4.01 Å and in all at 4.04 Å. The real crystal's pattern can be another.", "It is an altermagnet, of d-wave type. No translation or inversion takes one spin's atoms to the other's, but a glide reflection does. So the two spins' bands are split, with a sign that changes across two surfaces through Γ. Of the orders that were searched, the best that isn't an altermagnet lies within 0.5 meV per Mo of it, which is too close to rank. That compares the best order of each sort on the structure and k-points of the search's rougher runs, and so leaves out what each gains by relaxing. The two oppose about the same shares of the near pairs of spins, so a list of orders by those shares may show them as one. An order that alternates from cell to cell is no altermagnet. For each of the 5 distinct ways to double the cell, the one that is most like this order was also run, with no atom moved from this order's own relaxed structure. The lowest of those, which alternates across the (100) planes, lies within 0.5 meV per Mo of it, which is too close to rank. The energy that is given for the best other order counts the lowest of the doubled cells too.", "The splittings leave out spin–orbit coupling, and are between each band and the same band of the other spin at its k-point. A mean splitting is over a mesh of 1,009 k-points that is skewed to keep off the planes where symmetry allows no splitting. The largest splitting found in the top 1 eV of the filled states is 0.11 eV, between −0.62 and −0.51 eV from the valence top, at a point near k = (0.58, 0.2, −0.15). Bands are paired in order of energy, which understates a splitting where they cross. Here k is in the reciprocal axes of the conventional cell."]}, "run_times": {"this_property": ["r²SCAN+U single point with band energies (18 atoms, 160 k-points, bands at 504 k-points, spin-polarised): 2.6 min on 16 vCPUs (AMD EPYC).", "r²SCAN+U single point, 6 runs (spin-polarised): from 22 s (18 atoms, 96 k-points) to 37 s (36 atoms, 48 k-points) on 16 vCPUs (AMD EPYC), summing to 3.2 min.", "Together these used 93 vCPU-minutes."]}}